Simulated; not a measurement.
{"formula": "AgMg2InS4", "space_group": "I-42m", "property": "point defect", "of": {"defect": "In on Mg's site"}, "method": {"name": "r²SCAN supercell at one k-point, searched from several starting structures in PBEsol, corrected for its size, and set against HSE06's band edges", "program": "VASP 6.6.1, with our DFT code for the band edges and the permittivity, and pydefect 0.10.1 for the correction", "known_error": "This sort of defect wasn't checked systematically, but donors' levels deeper than 0.1 eV were 0.4 eV from measured ones on average, and anion vacancies' 0.6 eV; formation energies were 0.5 eV off for Schottky and Frenkel pairs, nearly all in halides, and a like calculation of neutral oxygen vacancies was 0.8 eV off."}, "notes": ["Charges from +1 to −1 were calculated, in a supercell of 48 atoms whose images lie 10.8 Å apart. There, at one mean-value k-point, away from Γ, VASP relaxed ten defect structures with PBEsol, and then, with r²SCAN, the best at each charge that the defect held. A relaxation stops, often at its first step in the second functional, once it is predicted to gain under 4 meV more in the first or 8 meV in the second, and that gain is counted. One that runs out of steps may have up to 50 meV left. The size correction (after Kumagai and Oba) uses a static permittivity of 7.4 to 7.6 by axis.", "The remaining notes are on the crystal's structure and ground state.", "r²SCAN puts Cu's and Ag's filled d levels too high, so such a compound's gap is typically 0.6 to 1.1 eV too narrow, and can close."], "caution": "Some of these results are doubtful; see the notes after them.", "values": {"host_band_gap_eV": 2.82, "stable_charges": [1, 0], "further_charges_may_be_stable": true, "transition_levels": [{"charges": "+1/0", "above_valence_band_eV": null, "below_conduction_band_eV": null}], "formation_energy_with_fermi_level_at_valence_band_top_eV": {"+1": -1.42, "0": null, "-1": 4.1}, "formation_energy_with_fermi_level_in_mid_gap_eV": -0.01, "growth_for_these_energies": {"favours_the_defect": "most", "chemical_potentials_from_elements_at_0_K_eV": {"In": -1.02, "Mg": -2.71}, "in_equilibrium_with": ["the phases into which the crystal would decompose, in its place", "elemental Ag", "solid MgS from the Materials Project", "solid AgInS₂ from the Materials Project", "solid MgIn₂S₄ from the Materials Project"]}, "opposite_growth": {"chemical_potentials_from_elements_at_0_K_eV": {"In": -2.06, "Mg": -3.32}, "in_equilibrium_with": ["the phases into which the crystal would decompose, in its place", "solid MgS from the Materials Project", "solid AgInS₂ from the Materials Project", "solid AgS₂ (structure by analogy)", "solid Ag₂S from the Materials Project"], "adds_to_formation_energy_eV": 0.44}, "unpaired_electrons": {"+1": 0, "0": 1}}, "structure": {"cell": {"a": 5.797, "c": 11.238}, "sites": [["Ag", "2a", 0, 0, 0], ["Mg", "4d", 0, 0.5, 0.25], ["In", "2b", 0, 0, 0.5], ["S", "8i", 0.2429, 0.2429, 0.3698]], "relaxed_in": "r²SCAN", "starting_structure": "a calculated one from the Alexandria database"}, "ground_state": {"method": "r²SCAN", "program": "our DFT code", "energy_above_hull_meV_per_atom": 15, "magnetic_order": "none"}, "notes_on_the_results": {"notes": ["Aligned by the mean electrostatic potential, HSE06's valence-band top lies 0.49 eV below r²SCAN's, and its conduction-band bottom 0.12 eV above r²SCAN's, whose gap is 2.21 eV with the supercell's settings. Unless it is said below, a deep level stays put while those edges move, so its depth changes by that edge's shift.", "It isn't known whether the defect can turn negative.", "At a charge of +1, it has 4 S at 2.50 Å, where Mg had 4 S at 2.45 Å. At a charge of 0 the defect has the localised electron. 38% of its orbital is on one In, with 47% in all on four S nearby. The In's 4 bonds to S, of 2.50 Å, lengthen by 0.16 Å.", "At a charge of −1 it or the atoms near it can rearrange, but the best such structure that was found misses being stable by 0.38 eV where it comes nearest: it has 4 S at 2.79 to 2.97 Å, 1 In at 3.36 Å and 1 Ag at 3.37 Å, where Mg had 4 S at 2.45 Å, and lies 0.8 Å off the site.", "These energies put the crystal 15 meV per atom above its competing phases of other formulas, which is within the functional's error, so it is taken as level with them, which narrows the chemical potentials' range or fixes them.", "The following capture's numbers are only for information, and aren't settled, since the energy of one of its two charges isn't. At a charge of 0 the defect can capture a hole from the valence-band top, which frees 2.33 eV. The atoms then move, by 2.5 amu^½ Å in mass-weighted distance, and give 0.66 eV to phonons, so the emission peaks at 1.67 eV. Of that relaxation, 0.13 eV is the correction for the cell's size, mostly for the ions' polarisation beyond it. The motion and its forces are only those within the cell. By the forces that set off that motion, the phonons' mean energy is 32 meV, and so the Huang–Rhys factor is 21. That makes the band 0.34 eV wide at half its height in the cold, and 0.46 eV at 300 K. The two states' parabolas cross 1.0 eV up, which is the classical barrier to capture without light. Any error in HSE06's gap passes into these energies.", "At a charge of 0 the electron is loosely trapped. In our tests such ones came out up to 1.1 eV deeper than in HSE06, so that charge's energy and levels aren't settled.", "These numbers aren't settled, and are only for information. With the Fermi level at the valence-band top, the formation energy came out at 0.91 eV at a charge of 0. A localised carrier's energy is from an orbital of the distorted cell without it, and moves with its band edge from r²SCAN to HSE06. Counted from the valence-band top, the runs put the level (+1/0) at 2.33 eV.", "With the Fermi level less than 1.42 eV above the valence-band top its energy is below zero, so it would form until it had pushed the Fermi level back.", "Only the nearest neighbours are listed, so longer bonds may be left out. HSE06 often makes so wide a gap too narrow, by a few tenths of an eV or, in the widest, by over 2 eV, so levels may lie further from one edge or both than is given, and one just inside the true gap may be missed. The edges' error also passes into the formation energies of charged states, and of those with a shallow or localised carrier."]}, "run_times": {"this_property": ["Our DFT code, r²SCAN single point (8 atoms, 75 k-points): 7 s on 4 vCPUs (AMD EPYC).", "Our DFT code, HSE06 single point (8 atoms, 75 k-points): 27 s on 16 vCPUs (AMD EPYC).", "Our DFT code, r²SCAN single point with band energies (8 atoms, 5×5×5 k-mesh, bands at 4 k-points): 8 s on 4 vCPUs (AMD EPYC).", "Our DFT code, r²SCAN DFPT Γ-point phonons, permittivity and Born charges with their ground state (8 atoms, 75 k-points, further k-points of its own for the field's response): 19 s on 16 vCPUs (AMD EPYC).", "pydefect, finite-size charge corrections, 13 runs: 2 to 4 s each on 4 vCPUs (AMD EPYC), summing to 31 s.", "Its runs, timed or not, include those on the perfect crystal, and any on an element, but not those behind its hull of competing phases."]}}